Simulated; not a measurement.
{"formula": "In5Ga2Sn4", "space_group": "P2/m", "property": "Bader charges", "method": {"name": "r²SCAN, with Bader's analysis of the density", "program": "our DFT code", "known_error": "In our tests on over 100 crystals, our DFT code's and VASP's mean charges of an element differed by 0.01 e in the median, and by about 0.3 e at most, in perchlorates, where our DFT code's match a calculation with all the electrons."}, "notes": ["A Bader charge is not an oxidation state: in a salt it's usually smaller, and in an alloy it also counts how the atoms share the space.", "Our own script averages the atoms' charges, and gives any maximum of the density on a bond between two like atoms of a non-metal or metalloid to those atoms.", "Electrons between the atoms, as in an electride, count as an atom's unless the density has a maximum there.", "The values leave out spin–orbit coupling.", "The remaining notes are on the crystal's structure and ground state.", "r²SCAN puts grey tin, the reference for Sn, about 0.1 eV per atom too far below white tin, the metal (against the real difference in Mehl et al., arXiv:2010.07168). So a metal's formation energy can be about 0.1 eV too high for each Sn atom, as our fit to measured intermetallics also finds, with a wide scatter. That changes its energy above the hull only where elemental Sn is a competing phase."], "caution": "The crystal's structure or ground state is in some doubt; see the notes after the results.", "structure": {"cell": {"a": 8.32, "b": 3.161, "c": 10.728, "beta": 95.86}, "sites": [["In", "1a", 0, 0, 0], ["In", "2m", 0.0565, 0, 0.3061], ["In", "2m", 0.3104, 0, 0.8483], ["Ga", "2m", 0.44, 0, 0.3719], ["Sn", "2n", 0.241, 0.5, 0.5595], ["Sn", "2n", 0.3397, 0.5, 0.1333]], "relaxed_in": "r²SCAN", "starting_structure": "a calculated one from the Alexandria database"}, "values": {"mean_charges_e": {"In": 0.09, "Ga": -0.09, "Sn": -0.07}, "mean_basin_volumes_Å3": {"In": 26.1, "Ga": 20.3, "Sn": 27.3}}, "ground_state": {"method": "r²SCAN", "program": "our DFT code", "energy_above_hull_meV_per_atom": 133, "magnetic_order": "none"}, "notes_on_the_results": {"notes": ["The remaining notes are on the crystal's structure and ground state.", "Started from a learned potential's guess instead, DFT relaxes the crystal into another form, with space group P2/m and 26.13 Å³ per atom, which is 10 meV per atom lower, and which the energy above the hull doesn't count."]}, "run_times": {"this_property": ["Our DFT code, r²SCAN single point with Bader charges (11 atoms, 320 k-points): 46 s on 16 vCPUs (Intel Xeon)."]}}